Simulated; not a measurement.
{"material": "amorphous SiO₂/largely crystalline HfO₂ with an oxide layer of 75% Zr and 25% Al", "family": "dipole layers between amorphous silica and largely crystalline hafnia", "design": {"dopant": "Zr", "codopant": "Al", "share": 25}, "added_cations_1e14_per_cm2": {"Al": 1.81, "Zr": 5.44}, "method": "Learned potentials made this structure. NEP89 quenched the two films, and PET-MAD relaxed them, and then, with every mass set to 25 u, melted the middle of the stack at 5000 K, held it at 3200 K for 4.5 ps, cooled it to 1400 K in 9 ps and then to 100 K, and relaxed it. r²SCAN at 500 eV (PAW, Γ point, dipole correction) then relaxed it for up to 12 steps, towards 0.12 eV/Å. Atoms tagged 0 stayed where the potentials put them, and those tagged 2 moved as one body. The undoped stacks' and crystalline oxides' values were calculated beforehand in the DFT code, with the same PAW files. A threshold shift is the vacuum step of a blank, which is the same stack with a layer of HfO₂, less this stack's.", "check_against_measurements": "This method missed its check: for six elements, differences between mean shifts were 0.32 V off, where 0.25 was allowed and predicting no change gives 0.44. That supports a large change's direction, and not its size. The other quantities are unchecked. Measured with Al alone, in other stacks: +40 mV for each 10¹⁴/cm² (Suarez-Segovia et al., IEEE Electron Device Letters), and +0.12 V for 0.56 nm of its oxide (Zheng et al., IEEE Transactions on Electron Devices, 2022). No measured shift was compared for Zr.", "limits": "There is no silicon channel, gate metal or fixed charge, and the layer was put at the interface by hand. The potentials have no explicit long-range electrostatics. PET-MAD's energies favour large dipoles more than r²SCAN's do, so it probably exaggerates differences between layers. The slab's free faces can set its gap. The melt's height is fixed by an assumed volume for each oxide, which the added thickness mostly repeats.", "note": "This is one small glass. Its step scatters from glass to glass by 0.6 to 1.2 V, depending on the layer, so only the mean of many is a prediction. A state's shares are as the DFT code divides it among the atoms, and another division would give other shares.", "zero_of_the_shifts": "The blank only adds HfO₂ to HfO₂, which should shift nothing, yet its vacuum step lies 0.26 ± 0.05 V from that of the stack with no layer, for an unknown cause. So the zero of these shifts is unsure by about that much, and those from the blank were mostly more negative than the measured ones. This layer's mean shift is negative from the blank and positive from the stack with no layer, so the calculation doesn't show which way it moves a threshold.", "threshold_shift_of_all_cells_V": {"mean": -0.049, "standard_error": 0.066, "cells": 128, "mean_from_the_stack_with_no_layer": 0.216}, "r2SCAN": {"vacuum_step_hafnia_less_silica_eV": -1.773, "slab_gap_eV": 3.943, "highest_filled_state_shares": {"O": 0.94, "Si": 0.01, "Hf": 0.03, "Zr": 0.01, "Al": 0.01}, "lowest_empty_state_shares": {"O": 0.39, "Si": 0.0, "Hf": 0.57, "Zr": 0.03, "Al": 0.0}, "threshold_shift_V": 1.025, "largest_force_left_eV_per_angstrom": 0.118, "dopants": {"Al": {"effective_coordination_number": 4.32, "oxygen_bond_angstrom": 1.82, "share_of_its_oxygens_on_Si": 0.0, "share_of_its_oxygens_on_Hf": 1.0}, "Zr": {"effective_coordination_number": 5.48, "oxygen_bond_angstrom": 2.087, "share_of_its_oxygens_on_Si": 0.34, "share_of_its_oxygens_on_Hf": 0.72}}, "Si_O_Si_bridges": 40, "oxygens_on_one_Si": 16, "O_O_bonds": 0}, "structure_from_the_learned_potentials": {"cell_angstrom": [10.5, 10.5, 29.0], "elements": "O Si Si O Si Si O O O O O O O O Si Si O Si O O Si O Si O O O O O O O O O Si Si Si Si O Si O O O O O O O O O Si Si Si O O Si O Si Si Si O O Si O Si O O O O O O O O Si O O O O Hf O Hf Hf O O Hf O O Hf O O O O O O O O O Hf O O O O Hf Hf O Hf Hf Hf O O Hf O Hf O O Hf Hf Hf O Hf O Hf Hf O Hf O O O O O O O O O O O O Hf O O Hf O O Hf Hf O O O Zr Zr O O O Zr O O O Al Zr Zr O O O Al O O O O O Zr", "tags": "00111101010010011110101010000111100000111001111110000100010111100000100121211221211121122222111212121221122221222221121211111112212111122221121211111111111111111111111", "positions_angstrom": [[3.792, 8.636, 7.806], [7.759, 6.128, 6.073], [9.686, 0.837, 9.402], [8.006, 1.096, 12.829], [10.144, 8.932, 8.817], [2.598, 6.224, 12.181], [2.529, 9.743, 5.877], [4.08, 4.822, 9.926], [0.84, 8.974, 7.681], [9.688, 7.413, 9.108], [9.82, 1.981, 8.209], [0.315, 0.647, 6.189], [1.84, 1.253, 18.889], [5.934, 2.507, 5.783], [5.158, 8.145, 8.548], [4.519, 2.094, 13.258], [6.367, 0.613, 10.42], [3.145, 1.217, 9.239], [3.031, 0.085, 10.402], [5.305, 6.587, 8.165], [0.182, 3.299, 14.702], [7.894, 6.068, 7.684], [5.033, 1.903, 17.121], [7.062, 10.428, 5.737], [6.552, 3.172, 9.814], [6.581, 5.103, 5.625], [7.075, 1.338, 7.935], [5.059, 8.904, 5.5], [7.426, 7.683, 5.664], [5.214, 8.041, 10.179], [10.167, 2.623, 13.273], [8.965, 10.061, 8.593], [7.377, 4.326, 10.655], [0.003, 4.905, 6.212], [1.467, 10.311, 6.962], [2.9, 5.617, 6.006], [6.392, 8.9, 7.805], [5.436, 4.038, 6.091], [4.212, 2.862, 11.838], [4.199, 6.306, 12.056], [9.477, 1.662, 10.763], [0.161, 3.307, 6.059], [8.515, 2.015, 5.886], [6.516, 5.69, 11.035], [9.528, 4.39, 15.133], [7.52, 9.17, 14.086], [2.616, 2.651, 9.847], [8.943, 2.25, 12.247], [6.126, 1.661, 9.22], [7.073, 1.446, 6.317], [10.377, 5.223, 7.811], [4.625, 1.343, 8.515], [3.629, 8.592, 6.17], [8.676, 4.933, 9.855], [6.535, 8.962, 6.166], [9.963, 1.967, 6.589], [4.356, 5.309, 8.43], [2.225, 4.705, 11.676], [9.2, 5.596, 5.491], [3.267, 3.744, 10.858], [5.133, 0.547, 13.214], [5.525, 6.947, 11.41], [0.31, 10.034, 9.968], [1.372, 5.433, 5.538], [4.016, 4.548, 5.419], [2.956, 5.472, 7.632], [5.168, 4.098, 7.706], [2.117, 0.875, 8.036], [0.451, 2.254, 15.916], [3.246, 7.139, 5.599], [9.157, 5.873, 8.664], [3.135, 1.722, 14.046], [4.265, 7.56, 23.581], [2.431, 9.116, 18.083], [0.767, 10.374, 23.536], [6.022, 0.083, 19.521], [8.298, 9.028, 11.593], [0.767, 3.754, 22.046], [4.267, 9.006, 22.059], [5.497, 3.097, 14.056], [6.019, 5.169, 21.564], [2.443, 5.16, 19.316], [7.51, 7.649, 16.29], [4.596, 8.516, 15.714], [4.266, 3.753, 22.048], [6.75, 4.506, 17.595], [1.905, 4.304, 17.53], [6.019, 10.419, 21.574], [0.766, 5.119, 23.521], [7.764, 10.373, 23.535], [7.769, 5.12, 23.521], [2.517, 5.168, 21.565], [7.757, 3.897, 19.909], [7.879, 6.419, 19.669], [0.831, 7.878, 18.005], [7.764, 2.316, 23.577], [6.613, 2.134, 16.608], [7.764, 7.56, 23.579], [4.428, 5.669, 15.455], [6.016, 6.416, 23.151], [6.79, 10.174, 12.145], [4.264, 2.314, 23.579], [0.767, 9.007, 22.061], [2.496, 5.39, 15.852], [8.93, 6.192, 15.608], [2.517, 2.639, 21.764], [9.517, 7.893, 21.769], [7.766, 9.007, 22.06], [9.515, 10.419, 21.579], [6.132, 5.227, 19.381], [6.016, 7.892, 21.768], [2.516, 10.42, 21.576], [9.516, 6.414, 23.151], [9.515, 1.172, 23.16], [2.516, 6.415, 23.151], [5.985, 7.951, 12.598], [9.567, 5.256, 19.369], [0.766, 2.316, 23.575], [9.458, 10.405, 19.463], [6.016, 1.168, 23.158], [1.569, 4.162, 14.651], [1.218, 8.225, 14.353], [8.062, 3.597, 11.933], [7.724, 1.188, 19.616], [0.796, 3.926, 19.879], [9.532, 3.825, 17.964], [9.623, 1.347, 18.123], [9.515, 2.64, 21.765], [4.27, 10.372, 23.533], [4.164, 9.541, 19.819], [4.267, 5.119, 23.521], [4.275, 4.422, 19.816], [0.778, 6.505, 19.457], [7.775, 9.217, 19.944], [4.303, 8.342, 17.758], [9.517, 5.168, 21.563], [6.014, 2.64, 21.765], [7.765, 3.755, 22.046], [2.517, 7.894, 21.769], [5.639, 6.991, 18.559], [0.769, 2.555, 17.858], [2.516, 1.17, 23.158], [6.143, 9.384, 17.953], [0.766, 7.56, 23.58], [9.691, 7.489, 14.254], [3.46, 10.429, 14.835], [7.883, 2.648, 18.185], [4.314, 3.278, 16.676], [2.204, 6.527, 13.742], [9.57, 8.969, 18.039], [7.692, 7.882, 18.267], [1.751, 9.686, 15.523], [7.084, 5.792, 14.755], [9.418, 6.475, 17.604], [2.392, 10.233, 19.581], [1.832, 9.382, 11.479], [6.219, 7.738, 14.697], [1.934, 7.41, 11.254], [3.041, 6.619, 17.98], [1.14, 6.999, 16.128], [9.026, 8.786, 13.14], [0.775, 9.388, 19.95], [5.258, 1.739, 18.735], [2.798, 9.188, 13.206], [0.238, 9.308, 12.87], [4.294, 0.588, 16.559], [5.826, 4.242, 15.626]]}, "structure_after_r2SCAN": {"cell_angstrom": [10.5, 10.5, 29.0], "elements": "O Si Si O Si Si O O O O O O O O Si Si O Si O O Si O Si O O O O O O O O O Si Si Si Si O Si O O O O O O O O O Si Si Si O O Si O Si Si Si O O Si O Si O O O O O O O O Si O O O O Hf O Hf Hf O O Hf O O Hf O O O O O O O O O Hf O O O O Hf Hf O Hf Hf Hf O O Hf O Hf O O Hf Hf Hf O Hf O Hf Hf O Hf O O O O O O O O O O O O Hf O O Hf O O Hf Hf O O O Zr Zr O O O Zr O O O Al Zr Zr O O O Al O O O O O Zr", "tags": "00111101010010011110101010000111100000111001111110000100010111100000100121211221211121122222111212121221122221222221121211111112212111122221121211111111111111111111111", "positions_angstrom": [[3.792, 8.636, 7.806], [7.759, 6.128, 6.073], [9.65, 0.827, 9.371], [8.043, 1.145, 12.833], [10.124, 8.932, 8.789], [2.59, 6.293, 12.038], [2.529, 9.743, 5.877], [4.099, 4.854, 9.923], [0.84, 8.974, 7.681], [9.679, 7.417, 9.102], [9.82, 1.981, 8.209], [0.315, 0.647, 6.189], [1.942, 1.523, 18.618], [5.934, 2.507, 5.783], [5.158, 8.145, 8.548], [4.468, 2.151, 13.121], [6.36, 0.675, 10.417], [3.137, 1.286, 9.205], [3.029, 0.205, 10.41], [5.305, 6.587, 8.165], [0.337, 3.43, 14.467], [7.894, 6.068, 7.684], [5.04, 2.21, 16.863], [7.062, 10.428, 5.737], [6.553, 3.208, 9.786], [6.581, 5.103, 5.625], [7.075, 1.338, 7.935], [5.059, 8.904, 5.5], [7.426, 7.683, 5.664], [5.19, 8.076, 10.161], [10.269, 2.685, 13.096], [8.948, 10.054, 8.54], [7.374, 4.347, 10.638], [0.003, 4.905, 6.212], [1.467, 10.311, 6.962], [2.9, 5.617, 6.006], [6.392, 8.9, 7.805], [5.436, 4.038, 6.091], [4.127, 2.847, 11.687], [4.194, 6.333, 11.99], [9.419, 1.669, 10.71], [0.161, 3.307, 6.059], [8.515, 2.015, 5.886], [6.517, 5.718, 11.002], [9.692, 4.541, 14.86], [7.505, 9.214, 13.99], [2.562, 2.74, 9.706], [8.958, 2.287, 12.191], [6.12, 1.696, 9.203], [7.073, 1.446, 6.317], [10.377, 5.223, 7.811], [4.625, 1.343, 8.515], [3.629, 8.592, 6.17], [8.688, 4.943, 9.863], [6.535, 8.962, 6.166], [9.963, 1.967, 6.589], [4.356, 5.309, 8.43], [2.17, 4.78, 11.556], [9.2, 5.596, 5.491], [3.199, 3.789, 10.763], [5.098, 0.618, 13.15], [5.524, 6.97, 11.356], [0.279, 10.059, 9.926], [1.372, 5.433, 5.538], [4.016, 4.548, 5.419], [2.956, 5.472, 7.632], [5.168, 4.098, 7.706], [2.117, 0.875, 8.036], [0.584, 2.41, 15.7], [3.246, 7.139, 5.599], [9.157, 5.873, 8.664], [3.085, 1.807, 13.912], [4.348, 7.865, 23.266], [2.52, 9.339, 17.862], [0.851, 10.679, 23.221], [6.106, 0.376, 19.204], [8.281, 9.115, 11.497], [0.85, 4.059, 21.731], [4.351, 9.311, 21.744], [5.452, 3.219, 13.818], [6.102, 5.474, 21.25], [2.536, 5.438, 19.018], [7.444, 7.644, 16.104], [4.582, 8.749, 15.54], [4.349, 4.058, 21.734], [6.856, 4.791, 17.274], [1.988, 4.546, 17.272], [6.102, 10.724, 21.26], [0.849, 5.424, 23.206], [7.848, 10.678, 23.221], [7.852, 5.426, 23.206], [2.6, 5.473, 21.25], [7.847, 4.167, 19.592], [7.968, 6.682, 19.391], [0.893, 8.155, 17.675], [7.847, 2.621, 23.262], [6.619, 2.427, 16.309], [7.847, 7.865, 23.265], [4.622, 5.971, 15.139], [6.099, 6.721, 22.836], [6.793, 10.247, 12.135], [4.348, 2.619, 23.264], [0.85, 9.312, 21.747], [2.663, 5.538, 15.584], [8.951, 6.26, 15.418], [2.601, 2.944, 21.449], [9.6, 8.198, 21.455], [7.85, 9.312, 21.745], [9.599, 10.724, 21.265], [6.213, 5.486, 19.079], [6.099, 8.198, 21.453], [2.599, 10.725, 21.262], [9.599, 6.719, 22.836], [9.598, 1.477, 22.845], [2.599, 6.72, 22.836], [5.968, 8.004, 12.513], [9.662, 5.534, 19.065], [0.85, 2.621, 23.261], [9.534, 10.682, 19.152], [6.099, 1.473, 22.843], [1.743, 4.262, 14.422], [1.214, 8.316, 14.207], [8.046, 3.622, 11.924], [7.798, 1.467, 19.295], [0.858, 4.201, 19.58], [9.597, 4.118, 17.634], [9.699, 1.647, 17.859], [9.599, 2.946, 21.451], [4.354, 10.677, 23.218], [4.259, 9.822, 19.528], [4.351, 5.424, 23.207], [4.366, 4.684, 19.527], [0.88, 6.788, 19.134], [7.858, 9.508, 19.646], [4.392, 8.586, 17.575], [9.6, 5.473, 21.249], [6.098, 2.945, 21.45], [7.848, 4.06, 21.732], [2.6, 8.199, 21.454], [5.735, 7.276, 18.381], [0.857, 2.821, 17.616], [2.6, 1.475, 22.844], [6.24, 9.656, 17.658], [0.85, 7.865, 23.265], [9.704, 7.59, 14.138], [3.407, 10.54, 14.747], [7.957, 2.929, 17.879], [4.342, 3.602, 16.402], [2.212, 6.623, 13.594], [9.635, 9.255, 17.72], [7.783, 8.137, 18.0], [1.681, 9.75, 15.433], [7.187, 5.862, 14.441], [9.505, 6.764, 17.349], [2.467, 10.5, 19.297], [1.823, 9.462, 11.382], [6.137, 7.762, 14.562], [1.955, 7.488, 11.115], [3.211, 6.832, 17.71], [1.256, 7.078, 15.934], [9.01, 8.872, 13.043], [0.838, 9.678, 19.649], [5.34, 2.061, 18.464], [2.777, 9.279, 13.12], [0.215, 9.396, 12.745], [4.291, 0.875, 16.376], [5.943, 4.413, 15.299]]}, "run_times": ["melt and quench of 2 cells with the learned potential PET-MAD, 64 runs (167 atoms): 2,811 to 7,148 s each on 4 vCPUs (AMD EPYC, Intel Xeon).", "r²SCAN relaxation, 128 runs (167 atoms): 130 to 963 s each on 16 vCPUs (AMD EPYC, Intel Xeon).", "HSE06 single point, 4 runs (167 atoms): 444 to 1,041 s each on 16 vCPUs (AMD EPYC, Intel Xeon)."]}